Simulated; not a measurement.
{"formula": "Zr5Co2Au2", "space_group": "Cmce", "property": "orbital make-up of the electronic states", "method": {"name": "r²SCAN, with Löwdin's projections of the states", "program": "our DFT code", "known_error": "In our tests on 61 crystals, our DFT code and VASP agreed within 0.05 eV on a centre and 1 point on a share nine times in ten, but another choice of orbitals often changes a share by 10 to 60% of itself, and typically moves a centre by 0.1 eV, or by 0.3 for an early metal's d and 0.7 for a metal's p."}, "notes": ["Our DFT code projects the states on free atoms' orbitals, made orthogonal by Löwdin's method, and our own script averages over energy, so counts and shares are approximate.", "A shell's centre is the mean energy of the middle 80% of its filled states, over all its element's atoms, and its marks are the means around their 10% and 90% points. Its count includes its share of the bonds, so a formally empty shell has one too.", "Energies are from the Fermi level, and states are counted down to −12 eV, or −17 for Zr 4d. A shell may have gaps between its marks, so its centre is a mean and needn't be a level. Weight in a distant band can pull a mark far out, and the centre too.", "Densities of states are of both spins, and are converged to about 5%, except beside narrow peaks and in dips. Those at the Fermi level are averaged over about 0.1 eV, so beside a steep edge they take in its tail.", "The rest of the states lies in shells that aren't named, such as most elements' outer s, or in no orbital, as between the atoms. Most metals' empty p shells aren't projected on, so their neighbours' counts and shares take in part of that weight.", "These states are calculated without spin–orbit coupling, which would split Au 5d.", "The remaining notes are on the crystal's structure and ground state.", "r²SCAN puts the magnetic metals Cr, Fe and Co too low in energy beside many of their compounds, so one that has been made can seem unstable, most of all where that element is among its competing phases."], "values": {"filled_shells": {"Zr 4d": {"electrons_per_atom": 3.1, "centre_eV": -2.09, "lower_mark_eV": -5.0, "upper_mark_eV": -0.3}, "Co 3d": {"electrons_per_atom": 7.9, "centre_eV": -2.0, "lower_mark_eV": -2.9, "upper_mark_eV": -1.0}, "Au 5d": {"electrons_per_atom": 9.5, "centre_eV": -5.41, "lower_mark_eV": -5.9, "upper_mark_eV": -4.3}}, "states_at_the_fermi_level_per_eV_per_atom": 0.87, "mean_states_per_eV_per_atom_in_ranges_from_the_fermi_level": {"−1.5 to 0 eV": 0.91, "−0.3 to 0 eV": 0.78, "0 to 0.3 eV": 1.05, "0 to 1.5 eV": 1.04}, "shares_at_the_fermi_level_percent": {"Zr 4d": 63, "Co 3d": 16, "Au 5d": 2, "the rest": 19}, "states_at_the_fermi_level_per_eV_per_atom_of_its_element": {"Zr 4d": 0.99, "Co 3d": 0.61, "Au 5d": 0.093}}, "structure": {"cell": {"a": 14.953, "b": 6.501, "c": 7.081}, "sites": [["Zr", "4a", 0, 0, 0], ["Zr", "16g", 0.1244, 0.1708, 0.3233], ["Co", "8f", 0, 0.1269, 0.6381], ["Au", "8d", 0.2163, 0, 0]], "relaxed_in": "r²SCAN", "starting_structure": "a calculated one from the Alexandria database"}, "ground_state": {"method": "r²SCAN", "program": "our DFT code", "energy_above_hull_meV_per_atom": 96, "magnetic_order": "none"}, "notes_on_the_results": {"notes": ["Within 1.5 eV of the Fermi level the density of states, per eV and atom and averaged over about 0.1 eV, is highest (1.37) at the lower end of that range. Within 1.5 eV of the Fermi level it is lowest (0.68) at −1.00 eV."]}, "run_times": {"this_property": ["Our DFT code, r²SCAN single point with density of states (18 atoms, 180 k-points, 1,210-point k-mesh for the density of states): 3.0 min on 16 vCPUs (Intel Xeon)."]}}